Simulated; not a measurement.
{"formula": "BiMgF5", "space_group": "P2_1/c", "property": "relaxed structure and formation energy", "method": {"name": "r²SCAN", "program": "dft", "known_error": "On oxides and halides in our tests, it missed measured formation enthalpies by 0.07 eV per atom and volumes by 1% on average. Its competing phases and elements may have used any of our builds. Put on one zero, their energies agreed within 0.13 meV per atom in nine of ten, but about one magnetic run in fifty ended in another state."}, "notes": ["The values with spin–orbit coupling rest on a further run, with no atom moved. All the others leave it out. In our tests on four compounds of Pb, formation energies lay 0.12 eV per atom below measured enthalpies on average without the coupling, and 0.03 below with it.", "The hull is built from a list of measured and predicted phases of these elements, in the same method. Most of those were relaxed by a learned potential and then loosely by DFT, which in a few left the potential's cell as it was.", "Without spin–orbit coupling, which lowers free atoms of Tl, Pb, Bi and Po, the cohesive energy is too high.", "A label such as F1 counts that element's sites, in the structure's order.", "The formation energy is relative to rhombohedral Bi, hcp Mg and F₂ molecules.", "Without spin–orbit coupling, the gap in r²SCAN of a compound of Pb, Bi or Po can be far wider than the real one, as it is in PbTe and Bi₂Te₃.", "With spin–orbit coupling a gap in r²SCAN is usually too narrow, so it needn't be nearer the real one than the gap without."], "values": {"formation_energy_eV_per_atom": -3.067, "energy_above_hull_meV_per_atom": 69, "cohesive_energy_eV_per_atom": 4.27, "band_gap_eV": 5.49, "gap_is_direct": false, "least_direct_gap_eV": 5.55, "density_g_per_cm3": 5.56, "volume_Å3_per_atom": 14.01, "magnetic_order": "none", "formation_energy_with_spin_orbit_eV_per_atom": -2.984, "band_gap_with_spin_orbit_eV": 4.95, "least_direct_gap_with_spin_orbit_eV": 5.01, "dimensions_of_bonding": 3, "is_polar": false, "nearest_neighbours_Å": {"Mg–F": 1.92, "Bi–F": 2.16}, "neighbours": {"Bi": "7 F (5 at 2.16 to 2.28 and 2 at 2.68 to 2.77 Å) [1 more F at 3.18 Å]", "Mg": "6 F at 1.92 to 2.04 Å [MgF₆ octahedron, angles 77 to 108°]", "F1 and F2": "1 Mg at 2.00 to 2.03 Å and 2 Bi (1 at 2.21 to 2.26 and 1 at 2.68 to 2.77 Å)", "F3 and F5": "1 Mg at 1.92 to 1.94 Å and 1 Bi at 2.16 to 2.28 Å", "F4": "2 Mg at 2.00 and 2.04 Å and 1 Bi at 2.23 Å"}, "shortest_distances_of_other_pairs_Å": {"Mg–Mg": 3.15, "Bi–Mg": 3.41}, "lowest_mixture_of_other_formulas": [{"formula": "BiF3", "space_group": "Pnma", "share_of_atoms": 0.571, "formation_energy_eV_per_atom": -2.612, "structure_is_from": "the Materials Project"}, {"formula": "MgF2", "space_group": "P4_2/mnm", "share_of_atoms": 0.429, "formation_energy_eV_per_atom": -3.835, "structure_is_from": "the Materials Project"}], "energy_above_that_mixture_meV_per_atom": 69}, "structure": {"cell": {"a": 4.926, "b": 9.807, "c": 8.153, "beta": 95.11}, "sites": [["Bi", "4e", 0.0495, 0.2406, 0.3997], ["Mg", "4e", 0.4518, 0.508, 0.3065], ["F", "4e", 0.1298, 0.6292, 0.3277], ["F", "4e", 0.2299, 0.1483, 0.6998], ["F", "4e", 0.234, 0.6071, 0.7003], ["F", "4e", 0.3455, 0.1028, 0.0027], ["F", "4e", 0.443, 0.1257, 0.3679]], "relaxed_in": "r²SCAN", "before_relaxation": {"source": "a calculated one from the Alexandria database", "space_group": "P2_1/c", "cell": {"a": 5.066, "b": 10.108, "c": 8.232, "beta": 96.3}, "sites": [["Bi", "4e", 0.0571, 0.2435, 0.3993], ["Mg", "4e", 0.4553, 0.5057, 0.3026], ["F", "4e", 0.1345, 0.6239, 0.3132], ["F", "4e", 0.2191, 0.1477, 0.6952], ["F", "4e", 0.2465, 0.6147, 0.7005], ["F", "4e", 0.3451, 0.0986, 0.0022], ["F", "4e", 0.425, 0.1217, 0.3669]]}}, "notes_on_the_results": {"notes": ["DFT reaches this structure both by itself and after a learned potential has taken the relaxation's first steps. No distortion of lower symmetry was looked for, except any that an order of spins or orbitals brings, so the crystal may be unstable against one.", "Through its 7 F, Bi shares edges with 2 Bi and 1 Mg, and corners with 6 Mg. Through its 6 F, Mg shares edges with 1 Bi and 1 Mg, and corners with 6 Bi.", "Another structure of this formula, one from the Materials Project in space group C2/c, lies 8 meV per atom below the crystal. That structure has a formation energy of −3.075 eV per atom and 15.0 Å³ per atom, and is listed with 14 atoms in its primitive cell. On its own mesh of k-points, that structure's gap is 5.6 eV in r²SCAN.", "No moments survive from a start with parallel spins.", "The band gap is indirect, from a point near k = (0.34, 0, −0.03) to Γ. The least direct gap lies at Γ. Here k is in the reciprocal axes of the conventional cell."]}, "run_times": {"relaxation_and_ground_state": ["The learned potential PET-MAD, first guess at the structure, which DFT may not use (28 atoms): 14 s on 4 vCPUs (AMD EPYC).", "r²SCAN single point, 3 runs (28 atoms): from 9 s (24 k-points, spin-polarised) to 12 s (108 k-points) on 16 vCPUs (AMD EPYC), summing to 32 s.", "r²SCAN single point (28 atoms, 20 k-points): 13 s on 4 vCPUs (Intel Xeon).", "r²SCAN relaxation, 2 runs (28 atoms): 10 s (20 k-points, 6 steps) and 17 s (36 k-points, 7 steps) on 16 vCPUs (AMD EPYC).", "r²SCAN single point with band energies, 2 runs (28 atoms, 36 k-points): 9 s (bands at 15 k-points) and 16 s (bands at 75 k-points) on 16 vCPUs (AMD EPYC).", "r²SCAN+SOC single point with band energies, 2 runs (28 atoms, 20 k-points): 17 s (bands at 14 k-points) and 25 s (with a search for the band edges over many further k-points) on 16 vCPUs (AMD EPYC).", "Together these used 35 vCPU-minutes."]}}